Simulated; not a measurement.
{"material": "amorphous Si₀.₉Y₀.₁O₁.₉₅ on 4H-SiC", "family": "amorphous insulators on GaN and silicon carbide", "design": {"channel": "4H-SiC", "host": "Si", "guest": "Y", "share": 0.1, "nitrogen": 0}, "what": "one cell of amorphous Si₀.₉Y₀.₁O₁.₉₅", "formula": "Y4O76Si35", "method": "Quenched from the melt with the learned potential PET-MAD, which also gave the vibrations, and relaxed with its cell in r²SCAN (our DFT code). The gap with vibrations is from one snapshot, so its difference from the gap at rest is noisy. A gap is at Γ. It passes over one filled level for every 20 anions, and up to as many empty ones that are spread over fewer than ten atoms. The optical permittivity is from r²SCAN in VASP.", "check_against_measurements": {"summary": "Barriers for holes were compared with 18 photoemission values from three groups, mostly of simple oxides on GaN. A change of insulator within one group's values was 0.63 eV off, against 1.03 eV for predicting no change, but among the metal oxides alone it was hardly better than predicting no change. Barriers for electrons failed the same check (1.6 eV off, no better than no change), and oxynitrides, the interface's own dipole and the other properties are unchecked.", "properties": {"barrier for holes": {"bar": "missed, with an error in a change of 0.63 eV, where 0.5 was allowed and predicting no change gives 1.03", "least_change_taken_as_resolved": "0.65 eV"}}, "failed": {"barrier for electrons": "an error in a change of 1.63 eV, against a bar of 0.50 and 1.60 for predicting no change"}}, "known_limit": "Against 12 measured cases on GaN and SiC, ten of this method's conduction edges were within about 0.8 eV, as often high as low. MgO's was about 3 eV too low, and that of an oxide of Al and Ti 1.5 eV too high. So a change in the barrier for electrons between insulators was no better than predicting none.", "caveats": ["By our own rule, a cell is partly crystallised if its cations' strongest Bragg peak is over half a perfect crystal's. Glassy ones have 0.15 to 0.4 of it, and some lie between.", "The hybrid's gaps of these glasses can miss those of real films by about 2 eV either way. Silica's is 9.9 eV against a measured 8.9 (Afanas'ev and Stesmans, 2000), and MgO's barriers on GaN are 2.3 eV for holes and 0.1 for electrons, against a measured 1.2 and 2.8 (Supardan and colleagues, 2019)."], "quench_ps": 13.8, "partly_crystallised": false, "density_g_cm3": 2.456, "optical_permittivity_zz": 2.234, "gap_ev": {"r2scan": 6.113, "hse06": 6.718, "dielectric_dependent_pbe0": 9.498, "dielectric_dependent_pbe0_with_vibrations": 8.472}, "cations": {"Si": {"anions_around": 4.0, "median_bond_angstrom": 1.62}, "Y": {"anions_around": 5.5, "median_bond_angstrom": 2.315}}, "largest_force_left_ev_angstrom": 0.04, "structure_from_learned_potential": {"lattice_angstrom": [[11.929, 0.0, 0.0], [0.0, 11.929, 0.0], [0.0, 0.0, 11.929]], "sites_fractional": [["O", 0.0948, 0.2976, 0.8936], ["Si", 0.5503, 0.5403, 0.2703], ["Y", 0.4583, 0.2232, 0.8902], ["O", 0.1009, 0.0526, 0.0229], ["O", 0.8457, 0.6979, 0.5815], ["O", 0.7576, 0.0358, 0.4421], ["O", 0.4061, 0.1581, 0.7365], ["Si", 0.9929, 0.2329, 0.835], ["O", 0.3571, 0.7132, 0.401], ["O", 0.15, 0.023, 0.2303], ["O", 0.4749, 0.9769, 0.1723], ["O", 0.9297, 0.0817, 0.5597], ["O", 0.3765, 0.3312, 0.202], ["O", 0.8325, 0.5456, 0.9873], ["O", 0.3, 0.9606, 0.6873], ["Si", 0.47, 0.683, 0.4686], ["O", 0.5476, 0.7895, 0.5131], ["O", 0.1308, 0.8994, 0.8557], ["O", 0.1839, 0.4441, 0.759], ["O", 0.8653, 0.9543, 0.0686], ["Si", 0.6629, 0.1012, 0.3688], ["Si", 0.1231, 0.7404, 0.1534], ["Si", 0.443, 0.0077, 0.3004], ["O", 0.902, 0.4761, 0.4958], ["Si", 0.7792, 0.6346, 0.6815], ["O", 0.2623, 0.2862, 0.4707], ["Si", 0.3829, 0.2021, 0.178], ["Si", 0.8841, 0.7331, 0.4573], ["Si", 0.1114, 0.4999, 0.0939], ["O", 0.8401, 0.5369, 0.2064], ["O", 0.4335, 0.5384, 0.1993], ["O", 0.9056, 0.7538, 0.9747], ["O", 0.7183, 0.1256, 0.2491], ["O", 0.997, 0.2517, 0.7007], ["O", 0.7978, 0.1449, 0.0136], ["Si", 0.016, 0.3207, 0.3636], ["O", 0.2837, 0.9409, 0.0788], ["O", 0.2382, 0.6568, 0.7074], ["O", 0.1892, 0.7672, 0.2704], ["Si", 0.7648, 0.0107, 0.9934], ["O", 0.7337, 0.9643, 0.8745], ["Si", 0.1977, 0.3898, 0.8822], ["O", 0.9967, 0.4234, 0.103], ["O", 0.2023, 0.159, 0.6443], ["Si", 0.9008, 0.824, 0.0887], ["O", 0.2275, 0.0963, 0.8489], ["O", 0.8441, 0.6522, 0.7967], ["O", 0.5847, 0.4095, 0.2951], ["Si", 0.7955, 0.4205, 0.5565], ["Si", 0.5894, 0.3508, 0.4193], ["Si", 0.8664, 0.4679, 0.0918], ["Si", 0.18, 0.1954, 0.5208], ["O", 0.5367, 0.5951, 0.3928], ["O", 0.2128, 0.4686, 0.1771], ["O", 0.162, 0.087, 0.441], ["Si", 0.5385, 0.7378, 0.6432], ["O", 0.5563, 0.0167, 0.3724], ["Si", 0.3293, 0.8134, 0.0621], ["Si", 0.809, 0.6691, 0.9267], ["O", 0.0224, 0.8304, 0.1479], ["O", 0.3072, 0.4713, 0.5871], ["O", 0.8006, 0.3444, 0.0752], ["O", 0.4886, 0.0337, 0.943], ["O", 0.386, 0.7722, 0.1803], ["O", 0.351, 0.9187, 0.3417], ["Si", 0.7665, 0.2696, 0.9569], ["Si", 0.8871, 0.0043, 0.4531], ["O", 0.8271, 0.2876, 0.5739], ["O", 0.0834, 0.2263, 0.2858], ["O", 0.9062, 0.8699, 0.4572], ["O", 0.4843, 0.8117, 0.7398], ["O", 0.6574, 0.6926, 0.6898], ["Y", 0.5798, 0.8564, 0.8899], ["O", 0.6425, 0.2767, 0.9134], ["Si", 0.0928, 0.0934, 0.326], ["O", 0.6859, 0.7187, 0.9413], ["Si", 0.341, 0.3981, 0.4817], ["O", 0.89, 0.3034, 0.3277], ["O", 0.9981, 0.6619, 0.4272], ["Y", 0.2811, 0.8136, 0.786], ["O", 0.4569, 0.6355, 0.5969], ["O", 0.065, 0.6191, 0.1401], ["O", 0.1016, 0.536, 0.5769], ["O", 0.2758, 0.1588, 0.1074], ["O", 0.3891, 0.1335, 0.295], ["Si", 0.1143, 0.0272, 0.8868], ["O", 0.4948, 0.1791, 0.0993], ["O", 0.4703, 0.3598, 0.4828], ["Si", 0.3324, 0.4537, 0.2345], ["O", 0.6239, 0.2204, 0.4197], ["Si", 0.0218, 0.5345, 0.4707], ["O", 0.8721, 0.2857, 0.8725], ["O", 0.654, 0.994, 0.0728], ["O", 0.1599, 0.4908, 0.9694], ["O", 0.3186, 0.3388, 0.9088], ["O", 0.8105, 0.7611, 0.169], ["Si", 0.2924, 0.0875, 0.7266], ["Si", 0.204, 0.0434, 0.1069], ["Si", 0.211, 0.5352, 0.6619], ["Si", 0.9388, 0.2146, 0.5882], ["O", 0.7716, 0.4992, 0.6636], ["Si", 0.3202, 0.7924, 0.2985], ["O", 0.7904, 0.6901, 0.368], ["O", 0.6435, 0.6173, 0.2097], ["O", 0.3169, 0.4669, 0.3677], ["O", 0.0018, 0.0976, 0.847], ["O", 0.96, 0.0544, 0.3424], ["O", 0.0687, 0.4446, 0.3745], ["Y", 0.8669, 0.1849, 0.192], ["Si", 0.5292, 0.0462, 0.0697], ["O", 0.4006, 0.8036, 0.9501], ["O", 0.2127, 0.7422, 0.051], ["Si", 0.7721, 0.6516, 0.2384], ["O", 0.683, 0.4215, 0.485], ["O", 0.0438, 0.2588, 0.4972]]}, "structure_after_r2scan": {"lattice_angstrom": [[11.893, 0.089, -0.347], [0.089, 11.717, -0.239], [-0.347, -0.239, 12.412]], "sites_fractional": [["O", 0.1023, 0.2943, 0.8929], ["Si", 0.5576, 0.5354, 0.2917], ["Y", 0.4697, 0.213, 0.8858], ["O", 0.1085, 0.0406, 0.9986], ["O", 0.8397, 0.7052, 0.5809], ["O", 0.7656, 0.036, 0.4366], ["O", 0.41, 0.1414, 0.7388], ["Si", 0.0005, 0.2338, 0.8239], ["O", 0.3683, 0.7181, 0.3818], ["O", 0.1335, 0.0209, 0.2075], ["O", 0.5138, 0.9793, 0.1756], ["O", 0.9449, 0.0793, 0.5538], ["O", 0.3696, 0.3372, 0.2191], ["O", 0.8445, 0.5482, 0.9723], ["O", 0.2997, 0.9459, 0.6768], ["Si", 0.4728, 0.6924, 0.4654], ["O", 0.5398, 0.7981, 0.5319], ["O", 0.1259, 0.8912, 0.8311], ["O", 0.1887, 0.4419, 0.7729], ["O", 0.84, 0.9618, 0.0966], ["Si", 0.6577, 0.1075, 0.3884], ["Si", 0.1119, 0.7556, 0.1504], ["Si", 0.4551, 0.0096, 0.29], ["O", 0.8887, 0.4788, 0.482], ["Si", 0.7876, 0.6415, 0.6815], ["O", 0.2676, 0.2756, 0.4598], ["Si", 0.3662, 0.2103, 0.1751], ["Si", 0.8881, 0.7297, 0.4645], ["Si", 0.1214, 0.5027, 0.092], ["O", 0.8518, 0.5416, 0.1877], ["O", 0.434, 0.5409, 0.2288], ["O", 0.8868, 0.767, 0.9897], ["O", 0.6844, 0.1509, 0.273], ["O", 0.0137, 0.2542, 0.6964], ["O", 0.8335, 0.1438, 0.994], ["Si", 0.0142, 0.3122, 0.3622], ["O", 0.3045, 0.968, 0.0854], ["O", 0.2274, 0.6464, 0.6995], ["O", 0.1908, 0.7702, 0.2619], ["Si", 0.7622, 0.0244, 0.0013], ["O", 0.7139, 0.9475, 0.9051], ["Si", 0.2078, 0.3827, 0.8878], ["O", 0.0072, 0.4263, 0.0896], ["O", 0.2131, 0.1489, 0.6246], ["Si", 0.8771, 0.8275, 0.1066], ["O", 0.2247, 0.0897, 0.8278], ["O", 0.8422, 0.6786, 0.7988], ["O", 0.5856, 0.4039, 0.3264], ["Si", 0.8054, 0.4235, 0.5628], ["Si", 0.5879, 0.3519, 0.4477], ["Si", 0.8773, 0.4727, 0.0752], ["Si", 0.1889, 0.1828, 0.5049], ["O", 0.5594, 0.6131, 0.4012], ["O", 0.2107, 0.4864, 0.1933], ["O", 0.1704, 0.0742, 0.4215], ["Si", 0.533, 0.7257, 0.6447], ["O", 0.5532, 0.0197, 0.3838], ["Si", 0.3153, 0.8303, 0.0561], ["Si", 0.8059, 0.6736, 0.9232], ["O", 0.9984, 0.8282, 0.1713], ["O", 0.2946, 0.4512, 0.5971], ["O", 0.8068, 0.3492, 0.0571], ["O", 0.4954, 0.0202, 0.9564], ["O", 0.3764, 0.7705, 0.1625], ["O", 0.3613, 0.921, 0.3186], ["Si", 0.7842, 0.2658, 0.9411], ["Si", 0.8961, 0.0022, 0.4484], ["O", 0.8432, 0.2891, 0.568], ["O", 0.0841, 0.221, 0.2881], ["O", 0.912, 0.8663, 0.459], ["O", 0.4796, 0.7869, 0.7471], ["O", 0.6545, 0.6712, 0.6792], ["Y", 0.561, 0.8392, 0.9003], ["O", 0.6556, 0.2615, 0.9028], ["Si", 0.0891, 0.0839, 0.3131], ["O", 0.6758, 0.7018, 0.9358], ["Si", 0.3359, 0.3943, 0.4884], ["O", 0.8871, 0.2958, 0.322], ["O", 0.0065, 0.6584, 0.4516], ["Y", 0.2745, 0.8046, 0.7742], ["O", 0.4477, 0.632, 0.5788], ["O", 0.0709, 0.629, 0.1156], ["O", 0.0841, 0.5046, 0.5912], ["O", 0.2464, 0.1797, 0.1145], ["O", 0.391, 0.1315, 0.2774], ["Si", 0.1152, 0.0214, 0.8669], ["O", 0.4674, 0.1862, 0.0918], ["O", 0.4676, 0.3647, 0.499], ["Si", 0.3287, 0.4622, 0.2561], ["O", 0.6254, 0.2202, 0.4591], ["Si", 0.0164, 0.5244, 0.4789], ["O", 0.8794, 0.2899, 0.8569], ["O", 0.6666, 0.0869, 0.0762], ["O", 0.1838, 0.4817, 0.9822], ["O", 0.3299, 0.3266, 0.9081], ["O", 0.7855, 0.7607, 0.1722], ["Si", 0.2932, 0.0763, 0.7153], ["Si", 0.1965, 0.0518, 0.0986], ["Si", 0.2011, 0.5174, 0.6688], ["Si", 0.9561, 0.2143, 0.5838], ["O", 0.8117, 0.5038, 0.6713], ["Si", 0.3248, 0.7927, 0.2813], ["O", 0.8057, 0.6827, 0.3634], ["O", 0.6493, 0.5921, 0.2206], ["O", 0.313, 0.4727, 0.3845], ["O", 0.0024, 0.0959, 0.8291], ["O", 0.9618, 0.0439, 0.3411], ["O", 0.064, 0.4388, 0.382], ["Y", 0.8159, 0.194, 0.1885], ["Si", 0.5327, 0.0615, 0.0768], ["O", 0.3766, 0.8037, 0.9467], ["O", 0.1841, 0.7918, 0.051], ["Si", 0.7745, 0.6448, 0.2381], ["O", 0.677, 0.4282, 0.5195], ["O", 0.0513, 0.2511, 0.4914]]}, "run_times": ["r²SCAN and HSE06 on the channel's crystal in our DFT code (8 atoms): 8 s on 16 vCPUs (Intel Xeon).", "melt, quench and vibrations of the glass with PET-MAD, 6 runs (115 atoms): 2,351 to 2,452 s each on 4 vCPUs (AMD EPYC).", "r²SCAN relaxation of the glass in our DFT code, 6 runs (115 atoms): 103 to 440 s each on 16 vCPUs (AMD EPYC).", "levels of the glass in our DFT code, once with HSE06 and twice with dielectric-dependent PBE0, 6 runs (115 atoms): 226 to 365 s each on 16 vCPUs (AMD EPYC).", "melt and quench of the insulator on the channel with PET-MAD, 10 runs (286 atoms): 726 to 3,423 s each on 16 vCPUs (AMD EPYC, Intel Xeon).", "r²SCAN relaxation of the stack in our DFT code, 10 runs (382 atoms): 170 to 627 s each on 16 vCPUs (AMD EPYC, Intel Xeon)."]}